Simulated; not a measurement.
{"formula": "Cs6GaSb3", "space_group": "P2_1/m", "property": "Bader charges", "method": {"name": "r²SCAN+rVV10, with Bader's analysis of the density", "program": "our DFT code", "known_error": "In our tests on over 100 crystals, our DFT code's and VASP's mean charges of an element differed by 0.01 e in the median, and by about 0.3 e at most, in perchlorates, where our DFT code's match a calculation with all the electrons."}, "notes": ["Sites are numbered by element in the order of the structure's list, and are given only where an element's atoms differ by 0.05 e or more.", "A Bader charge is not an oxidation state: in a salt it's usually smaller, and in an alloy it also counts how the atoms share the space.", "Our own script averages the atoms' charges, and gives any maximum of the density on a bond between two like atoms of a non-metal or metalloid to those atoms.", "The values leave out spin–orbit coupling.", "The remaining notes are on the crystal's structure and ground state.", "Without spin–orbit coupling, a narrow gap in r²SCAN+rVV10 of a compound of Sb, Te, Hg or Tl can be too wide as well as too narrow."], "values": {"mean_charges_e": {"Cs": 0.67, "Ga": 0.14, "Sb": -1.38}, "charges_of_unlike_sites_e": {"Sb1": -1.35, "Sb2": -1.42, "Sb3": -1.36}, "mean_basin_volumes_Å3": {"Cs": 40.0, "Ga": 25.2, "Sb": 56.0}}, "structure": {"cell": {"a": 10.785, "b": 6.456, "c": 12.675, "beta": 101.21}, "sites": [["Cs", "2e", 0.0437, 0.25, 0.0789], ["Cs", "2e", 0.0522, 0.25, 0.4455], ["Cs", "2e", 0.3692, 0.25, 0.9811], ["Cs", "2e", 0.378, 0.25, 0.3253], ["Cs", "2e", 0.4018, 0.25, 0.6343], ["Cs", "2e", 0.7406, 0.25, 0.2162], ["Ga", "2e", 0.8249, 0.25, 0.7206], ["Sb", "2e", 0.0714, 0.25, 0.7675], ["Sb", "2e", 0.6901, 0.25, 0.876], ["Sb", "2e", 0.7127, 0.25, 0.5178]], "relaxed_in": "r²SCAN+rVV10", "starting_structure": "a measured one from the Crystallography Open Database"}, "ground_state": {"method": "r²SCAN+rVV10", "program": "our DFT code", "energy_above_hull_meV_per_atom": 0, "magnetic_order": "none"}, "run_times": {"this_property": ["Our DFT code, r²SCAN+rVV10 single point with Bader charges (20 atoms, 50 k-points): 26 s on 16 vCPUs (AMD EPYC)."]}}